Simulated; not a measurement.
{"material": "amorphous Nb₀.₆Sc₀.₄O₁.₈N₀.₂ on InAs", "family": "amorphous insulators on silicon, germanium and other cubic channels", "design": {"channel": "InAs", "host": "Nb", "guest": "Sc", "share": 0.4, "nitrogen": 0.1}, "what": "one cell of amorphous Nb₀.₆Sc₀.₄O₁.₈N₀.₂", "formula": "Nb21Sc14N7O63", "method": "Quenched from the melt with the learned potential PET-MAD, which also gave the vibrations, and relaxed with its cell in r²SCAN (our DFT code). The gap with vibrations is from one snapshot, so its difference from the gap at rest is noisy. A gap is at Γ. It passes over one filled level for every 20 anions, and up to as many empty ones that are spread over fewer than ten atoms. The optical permittivity is from r²SCAN in VASP.", "check_against_measurements": {"summary": "This method failed its check, against internal photoemission from one group on 12 channels and photoemission from seven groups on silicon. Between channels, a change in the insulator's conduction edge over the channel's valence edge was 0.68 eV off (root mean square), where 0.5 was allowed and predicting no change gives 0.70. A change of insulator was 0.69 eV off for electrons, against 0.64, and 0.87 for holes, against 0.92. Without silica, both were about twice as far off as predicting no change. Against internal photoemission, the conduction edges of insulators other than silica lay 0.5 eV too low on silicon, on average, and 0.5 eV too high on germanium. Barriers for holes were 0.7 eV too high on average, and Al₂O₃'s and HfO₂'s on silicon 0.9 to 2.3 eV too high. Nine of the alloy channels weren't compared, SiGe among them. The channel's gap, which the barrier for electrons subtracts, is unchecked, as are the density, the permittivity and the bonds.", "properties": {}}, "caveats": ["By our own rule, a cell is partly crystallised if its cations' strongest Bragg peak is over half a perfect crystal's. Glassy ones have 0.15 to 0.4 of it, and some lie between.", "The hybrid's gaps of these glasses can miss those of real films by about 2 eV either way. Silica's is 9.9 eV against a measured 8.9 (Afanas'ev and Stesmans, 2000)."], "quench_ps": 14.7, "partly_crystallised": false, "gap_ev": {"r2scan": 3.199, "hse06": 4.115, "dielectric_dependent_pbe0": 4.609, "dielectric_dependent_pbe0_with_vibrations": 4.428}, "cations": {"Nb": {"anions_around": 5.476, "median_bond_angstrom": 1.969}, "Sc": {"anions_around": 5.714, "median_bond_angstrom": 2.096}}, "largest_force_left_ev_angstrom": 0.054, "structure_from_learned_potential": {"lattice_angstrom": [[11.599, 0.0, 0.0], [0.0, 11.599, 0.0], [0.0, 0.0, 11.599]], "sites_fractional": [["O", 0.5669, 0.2094, 0.9203], ["O", 0.1428, 0.5603, 0.9269], ["O", 0.2309, 0.0484, 0.1551], ["O", 0.5255, 0.7418, 0.917], ["O", 0.9232, 0.0056, 0.2571], ["O", 0.778, 0.6043, 0.1251], ["Nb", 0.2154, 0.4125, 0.6009], ["Nb", 0.7728, 0.6139, 0.3054], ["Sc", 0.3287, 0.5177, 0.1456], ["Nb", 0.2685, 0.4647, 0.8867], ["Nb", 0.1736, 0.0725, 0.5659], ["Nb", 0.2851, 0.9609, 0.7833], ["Nb", 0.5545, 0.1855, 0.0734], ["N", 0.8239, 0.0767, 0.9744], ["O", 0.9482, 0.8933, 0.0687], ["O", 0.9527, 0.6904, 0.6779], ["Nb", 0.8488, 0.7679, 0.0892], ["N", 0.7283, 0.8655, 0.1306], ["O", 0.7413, 0.4496, 0.2624], ["Sc", 0.078, 0.9767, 0.1578], ["O", 0.0554, 0.9811, 0.499], ["O", 0.4513, 0.2363, 0.3628], ["Sc", 0.2202, 0.1889, 0.0517], ["Nb", 0.9884, 0.6024, 0.5088], ["O", 0.5697, 0.4304, 0.7504], ["O", 0.4712, 0.492, 0.2322], ["O", 0.1412, 0.9489, 0.7032], ["O", 0.6662, 0.9215, 0.353], ["O", 0.9823, 0.3165, 0.3482], ["O", 0.2032, 0.261, 0.2254], ["Sc", 0.5615, 0.5869, 0.833], ["Nb", 0.1214, 0.3765, 0.3001], ["O", 0.2065, 0.3858, 0.431], ["Sc", 0.8284, 0.299, 0.2909], ["O", 0.9111, 0.4001, 0.1015], ["O", 0.047, 0.7507, 0.4871], ["N", 0.3733, 0.8559, 0.7027], ["O", 0.4018, 0.1882, 0.1151], ["Nb", 0.929, 0.2373, 0.0102], ["O", 0.3049, 0.8826, 0.929], ["O", 0.8927, 0.9377, 0.7491], ["N", 0.6479, 0.0766, 0.1607], ["O", 0.4463, 0.9955, 0.2969], ["Sc", 0.9662, 0.8774, 0.3698], ["O", 0.707, 0.1315, 0.7464], ["O", 0.0725, 0.3219, 0.9653], ["O", 0.7752, 0.318, 0.6567], ["Nb", 0.5544, 0.9232, 0.2098], ["O", 0.8758, 0.7408, 0.2754], ["O", 0.9155, 0.5257, 0.9027], ["Nb", 0.4804, 0.773, 0.6085], ["O", 0.2901, 0.6297, 0.2805], ["O", 0.006, 0.6578, 0.1013], ["Sc", 0.5531, 0.3708, 0.3272], ["O", 0.4882, 0.9486, 0.0598], ["O", 0.8054, 0.0862, 0.5289], ["O", 0.1127, 0.2065, 0.6237], ["N", 0.5244, 0.4857, 0.4631], ["O", 0.6212, 0.3248, 0.1394], ["O", 0.6248, 0.8512, 0.6053], ["Nb", 0.7061, 0.216, 0.5591], ["O", 0.7237, 0.608, 0.761], ["O", 0.3204, 0.0796, 0.6592], ["O", 0.309, 0.3828, 0.0182], ["O", 0.846, 0.2001, 0.1549], ["O", 0.3341, 0.6601, 0.0488], ["Nb", 0.4198, 0.7941, 0.0174], ["Sc", 0.3351, 0.1294, 0.2757], ["Nb", 0.035, 0.5111, 0.0417], ["Sc", 0.1202, 0.2282, 0.8054], ["N", 0.2109, 0.3721, 0.7644], ["O", 0.5103, 0.6251, 0.6623], ["Nb", 0.7046, 0.9519, 0.5012], ["Sc", 0.4345, 0.1688, 0.5261], ["O", 0.3145, 0.5322, 0.6033], ["Nb", 0.4757, 0.4464, 0.6053], ["O", 0.5879, 0.0749, 0.53], ["Nb", 0.8634, 0.6436, 0.8107], ["O", 0.63, 0.5059, 0.9771], ["O", 0.5548, 0.277, 0.6019], ["O", 0.3547, 0.3194, 0.5835], ["Nb", 0.7311, 0.4396, 0.0723], ["O", 0.3907, 0.5461, 0.84], ["O", 0.0994, 0.8393, 0.2628], ["Nb", 0.8387, 0.072, 0.8137], ["N", 0.1412, 0.4855, 0.1673], ["O", 0.8503, 0.8668, 0.5088], ["O", 0.2262, 0.1215, 0.885], ["O", 0.2676, 0.1088, 0.4418], ["O", 0.4283, 0.7567, 0.4629], ["O", 0.0411, 0.1295, 0.0617], ["Sc", 0.987, 0.863, 0.6245], ["O", 0.8308, 0.7523, 0.9239], ["O", 0.4844, 0.7716, 0.1869], ["O", 0.7039, 0.2767, 0.4068], ["Sc", 0.1274, 0.6669, 0.2521], ["Sc", 0.4574, 0.6391, 0.3332], ["Nb", 0.8042, 0.0203, 0.1325], ["O", 0.7754, 0.3275, 0.9517], ["O", 0.0514, 0.5547, 0.3663], ["O", 0.835, 0.579, 0.4583], ["O", 0.6372, 0.6733, 0.336], ["O", 0.9478, 0.1943, 0.8288], ["O", 0.0608, 0.4876, 0.5949], ["Sc", 0.6685, 0.3035, 0.8042]]}, "structure_after_r2scan": {"lattice_angstrom": [[11.874, -0.089, -0.206], [-0.089, 10.978, -0.044], [-0.206, -0.044, 11.812]], "sites_fractional": [["O", 0.5552, 0.1861, 0.9177], ["O", 0.164, 0.5853, 0.9439], ["O", 0.2229, 0.0445, 0.1504], ["O", 0.5426, 0.7592, 0.9115], ["O", 0.9037, 0.0449, 0.2732], ["O", 0.7744, 0.6015, 0.1333], ["Nb", 0.2305, 0.4212, 0.5999], ["Nb", 0.7719, 0.5893, 0.3068], ["Sc", 0.3093, 0.5221, 0.1431], ["Nb", 0.2858, 0.4905, 0.8867], ["Nb", 0.1702, 0.0718, 0.5664], ["Nb", 0.2946, 0.9406, 0.7657], ["Nb", 0.5371, 0.1617, 0.0672], ["N", 0.8154, 0.0708, 0.9721], ["O", 0.9382, 0.9093, 0.0953], ["O", 0.9512, 0.682, 0.6612], ["Nb", 0.842, 0.7634, 0.0986], ["N", 0.7269, 0.8701, 0.1448], ["O", 0.7747, 0.4251, 0.2514], ["Sc", 0.0662, 0.0041, 0.1768], ["O", 0.0409, 0.9986, 0.5017], ["O", 0.4358, 0.2337, 0.3707], ["Sc", 0.2203, 0.1983, 0.0498], ["Nb", 0.9868, 0.5969, 0.509], ["O", 0.5909, 0.4219, 0.768], ["O", 0.4353, 0.4922, 0.2528], ["O", 0.1448, 0.9375, 0.6903], ["O", 0.6639, 0.9054, 0.3662], ["O", 0.9827, 0.3013, 0.3379], ["O", 0.2043, 0.2644, 0.2302], ["Sc", 0.5864, 0.5886, 0.8424], ["Nb", 0.1155, 0.3779, 0.3057], ["O", 0.2051, 0.3806, 0.4364], ["Sc", 0.8289, 0.2318, 0.3113], ["O", 0.9091, 0.4185, 0.0671], ["O", 0.0356, 0.7582, 0.481], ["N", 0.3682, 0.8229, 0.6935], ["O", 0.3945, 0.1909, 0.1187], ["Nb", 0.9239, 0.2503, 0.9964], ["O", 0.3286, 0.8916, 0.918], ["O", 0.9091, 0.883, 0.7731], ["N", 0.6526, 0.0897, 0.18], ["O", 0.4483, 0.9913, 0.2948], ["Sc", 0.9442, 0.886, 0.3731], ["O", 0.7283, 0.0819, 0.7421], ["O", 0.0597, 0.3457, 0.9475], ["O", 0.7598, 0.3038, 0.6501], ["Nb", 0.5727, 0.9383, 0.2225], ["O", 0.867, 0.7364, 0.2912], ["O", 0.9436, 0.5741, 0.8871], ["Nb", 0.4868, 0.7579, 0.6022], ["O", 0.2803, 0.6679, 0.2495], ["O", 0.0011, 0.6729, 0.1066], ["Sc", 0.5381, 0.3635, 0.3227], ["O", 0.5016, 0.975, 0.0622], ["O", 0.7835, 0.1183, 0.4869], ["O", 0.1276, 0.2172, 0.6259], ["N", 0.5659, 0.4094, 0.5034], ["O", 0.603, 0.3213, 0.131], ["O", 0.6136, 0.8621, 0.6077], ["Nb", 0.6682, 0.2468, 0.5378], ["O", 0.7361, 0.6295, 0.7651], ["O", 0.3258, 0.0696, 0.6602], ["O", 0.3022, 0.386, 0.0105], ["O", 0.8328, 0.2236, 0.1389], ["O", 0.3653, 0.6508, 0.029], ["Nb", 0.4391, 0.8015, 0.0093], ["Sc", 0.3282, 0.1236, 0.2756], ["Nb", 0.0429, 0.524, 0.0312], ["Sc", 0.1151, 0.2505, 0.8043], ["N", 0.2159, 0.4024, 0.7651], ["O", 0.5388, 0.6132, 0.6589], ["Nb", 0.7024, 0.9659, 0.5069], ["Sc", 0.4222, 0.1583, 0.5308], ["O", 0.3392, 0.5382, 0.5945], ["Nb", 0.4905, 0.4276, 0.6328], ["O", 0.578, 0.0834, 0.5159], ["Nb", 0.8702, 0.6894, 0.8062], ["O", 0.6408, 0.5095, 0.9874], ["O", 0.5444, 0.2413, 0.6532], ["O", 0.3571, 0.3108, 0.5985], ["Nb", 0.7311, 0.4178, 0.0768], ["O", 0.4168, 0.5436, 0.8286], ["O", 0.0796, 0.8619, 0.2806], ["Nb", 0.8518, 0.0385, 0.8241], ["N", 0.1322, 0.4877, 0.1664], ["O", 0.8445, 0.8846, 0.5253], ["O", 0.2101, 0.1424, 0.8886], ["O", 0.264, 0.0933, 0.4444], ["O", 0.4401, 0.7436, 0.4552], ["O", 0.0331, 0.1533, 0.0716], ["Sc", 0.9911, 0.8592, 0.6205], ["O", 0.8143, 0.7672, 0.9433], ["O", 0.4995, 0.7794, 0.1726], ["O", 0.6831, 0.2779, 0.3762], ["Sc", 0.1135, 0.6813, 0.2537], ["Sc", 0.4484, 0.6687, 0.3015], ["Nb", 0.803, 0.0297, 0.1317], ["O", 0.7675, 0.3155, 0.9398], ["O", 0.0578, 0.5541, 0.3669], ["O", 0.841, 0.5519, 0.4561], ["O", 0.6268, 0.6191, 0.3302], ["O", 0.9515, 0.1769, 0.8288], ["O", 0.0761, 0.4893, 0.5884], ["Sc", 0.66, 0.2613, 0.7977]]}, "run_times": ["r²SCAN and HSE06 on the channel's crystal in our DFT code (8 atoms): 52 s on 16 vCPUs (AMD EPYC).", "melt, quench and vibrations of the glass with PET-MAD, 6 runs (105 atoms): 1,361 to 3,015 s each on 4 vCPUs (AMD EPYC, Intel Xeon).", "r²SCAN relaxation of the glass in our DFT code, 6 runs (105 atoms): 196 to 977 s each on 16 vCPUs (AMD EPYC, Intel Xeon).", "levels of the glass in our DFT code, once with HSE06 and twice with dielectric-dependent PBE0, 6 runs (105 atoms): 303 to 821 s each on 16 vCPUs (AMD EPYC, Intel Xeon).", "melt and quench of the insulator on the channel with PET-MAD, 10 runs (249 atoms): 720 to 1,982 s each on 16 vCPUs (AMD EPYC, Intel Xeon).", "r²SCAN relaxation of the stack in our DFT code, 10 runs (249 atoms): 350 to 1,482 s each on 16 vCPUs (AMD EPYC, Intel Xeon)."]}